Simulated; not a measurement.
{"series": "Core levels of the products of the adsorption of Hhfac on monoclinic ZrO₂(-111)", "what_changes": "how the surface is ended", "about": "These values are gathered from the members' own records, and the series may have further members that aren't given here. A pair of members is compared in the methods that have both. The methods disagree on it if two put it in opposite orders, each by more than any stated margin, and it's otherwise too close to tell if one is within that margin. Signs are counted likewise. A percentage is null where the mean size is within the margin. Agreement between methods doesn't show that they're right.", "quantities": [{"quantity": "O 1s binding energy from the clean face's vacuum level, in eV", "methods_and_checks": ["Plane-wave PAW DFT in VASP 6.6.1, as the difference of total energies with and without a core hole, corrected on a surface for the hole's periodic images. Each functional takes the same structure, which r²SCAN+rVV10 in our DFT code relaxed, mostly from a learned potential's proposal. Each element's binding energies are tied to one measured line, so the functionals' agreement on their size shows little, and it's their changes between members that test them. The runs have a frozen core, and on our test molecules r²SCAN's 2p shifts of Al, Si, P and S were on average 6 to 7% larger than all-electron PySCF's, by up to 0.6 eV, and some metals' were off by as large a share or more. A small shift whose initial- and final-state parts nearly cancel can be off by a larger one. A member with unlike atoms of an element gives the sort that its note names. Unless the quantity names an element, that atom can be of another element from one member to the next, as the one that binds comes first. Outside metals each face has its own zero, its vacuum level, so a change of binding energy between faces includes that of their potentials, and spectra wouldn't show it as it stands. Members can differ in their site and coverage, and their own records have the known errors."], "members": [{"member": "bare monoclinic ZrO₂(-111)", "note": "1s of O in C5HF6O2, bonded to C, and to Zr of the surface; its sort is unchecked against measurements", "r²SCAN": 537.44, "HSE06": 537.4, "PBEsol": 537.45}, {"member": "hydroxylated monoclinic ZrO₂(-111), with 4.5 bridging OH per nm²", "note": "1s of O in C5HF6O2, bonded to C, and to Zr of the surface; its own record has a doubt; its sort is unchecked against measurements. Its energy was slow to settle, probably as electrons drifted into a level that the hole pulls down, so every functional's value may include some or all of that transfer.", "r²SCAN": 536.98, "HSE06": 536.97, "PBEsol": 536.97}], "agreement": {"margin": 0.1, "all methods": {"on_each_member's_sign": {"agree": 2, "disagree": 0}, "on_each_pair's_order": {"agree": 1, "disagree": 0}}, "HSE06 against r²SCAN": {"on_each_member's_sign": {"agree": 2, "disagree": 0}, "on_each_pair's_order": {"agree": 1, "disagree": 0}, "mean_difference": -0.025, "mean_absolute_difference_as_percent_of_the_mean_size": 0.0, "mean_absolute_difference_in_changes_between_members_as_percent_of_their_mean_size": 6.5}, "PBEsol against r²SCAN": {"on_each_member's_sign": {"agree": 2, "disagree": 0}, "on_each_pair's_order": {"agree": 1, "disagree": 0}, "mean_difference": 0.0, "mean_absolute_difference_as_percent_of_the_mean_size": 0.0, "mean_absolute_difference_in_changes_between_members_as_percent_of_their_mean_size": 4.3}}}, {"quantity": "shift from free Hhfac's O bonded to C, in eV", "methods_and_checks": ["Plane-wave PAW DFT in VASP 6.6.1, as the difference of total energies with and without a core hole, corrected on a surface for the hole's periodic images. Each functional takes the same structure, which r²SCAN+rVV10 in our DFT code relaxed, mostly from a learned potential's proposal. Each element's binding energies are tied to one measured line, so the functionals' agreement on their size shows little, and it's their changes between members that test them. The runs have a frozen core, and on our test molecules r²SCAN's 2p shifts of Al, Si, P and S were on average 6 to 7% larger than all-electron PySCF's, by up to 0.6 eV, and some metals' were off by as large a share or more. A small shift whose initial- and final-state parts nearly cancel can be off by a larger one. A member with unlike atoms of an element gives the sort that its note names. Unless the quantity names an element, that atom can be of another element from one member to the next, as the one that binds comes first. Outside metals each face has its own zero, its vacuum level, so a change of binding energy between faces includes that of their potentials, and spectra wouldn't show it as it stands. Members can differ in their site and coverage, and their own records have the known errors."], "members": [{"member": "bare monoclinic ZrO₂(-111)", "note": "1s of O in C5HF6O2, bonded to C, and to Zr of the surface; counted from free Hhfac's O bonded to C; its sort is unchecked against measurements", "r²SCAN": -1.46, "HSE06": -1.51, "PBEsol": -1.5}, {"member": "hydroxylated monoclinic ZrO₂(-111), with 4.5 bridging OH per nm²", "note": "1s of O in C5HF6O2, bonded to C, and to Zr of the surface; counted from free Hhfac's O bonded to C; its own record has a doubt; its sort is unchecked against measurements. Its energy was slow to settle, probably as electrons drifted into a level that the hole pulls down, so every functional's value may include some or all of that transfer.", "r²SCAN": -1.92, "HSE06": -1.94, "PBEsol": -1.97}], "agreement": {"margin": 0.1, "all methods": {"on_each_member's_sign": {"agree": 2, "disagree": 0}, "on_each_pair's_order": {"agree": 1, "disagree": 0}}, "HSE06 against r²SCAN": {"on_each_member's_sign": {"agree": 2, "disagree": 0}, "on_each_pair's_order": {"agree": 1, "disagree": 0}, "mean_difference": -0.035, "mean_absolute_difference_as_percent_of_the_mean_size": 2.1, "mean_absolute_difference_in_changes_between_members_as_percent_of_their_mean_size": 6.5}, "PBEsol against r²SCAN": {"on_each_member's_sign": {"agree": 2, "disagree": 0}, "on_each_pair's_order": {"agree": 1, "disagree": 0}, "mean_difference": -0.045, "mean_absolute_difference_as_percent_of_the_mean_size": 2.7, "mean_absolute_difference_in_changes_between_members_as_percent_of_their_mean_size": 2.2}}}, {"quantity": "F 1s binding energy from the clean face's vacuum level, in eV", "methods_and_checks": ["Plane-wave PAW DFT in VASP 6.6.1, as the difference of total energies with and without a core hole, corrected on a surface for the hole's periodic images. Each functional takes the same structure, which r²SCAN+rVV10 in our DFT code relaxed, mostly from a learned potential's proposal. Each element's binding energies are tied to one measured line, so the functionals' agreement on their size shows little, and it's their changes between members that test them. The runs have a frozen core, and on our test molecules r²SCAN's 2p shifts of Al, Si, P and S were on average 6 to 7% larger than all-electron PySCF's, by up to 0.6 eV, and some metals' were off by as large a share or more. A small shift whose initial- and final-state parts nearly cancel can be off by a larger one. A member with unlike atoms of an element gives the sort that its note names. Unless the quantity names an element, that atom can be of another element from one member to the next, as the one that binds comes first. Outside metals each face has its own zero, its vacuum level, so a change of binding energy between faces includes that of their potentials, and spectra wouldn't show it as it stands. Members can differ in their site and coverage, and their own records have the known errors."], "members": [{"member": "bare monoclinic ZrO₂(-111)", "note": "1s of F in C5HF6O2, bonded to C; its sort is unchecked against measurements", "r²SCAN": 693.26, "HSE06": 693.32, "PBEsol": 693.17}, {"member": "hydroxylated monoclinic ZrO₂(-111), with 4.5 bridging OH per nm²", "note": "1s of F in C5HF6O2, bonded to C; its sort is unchecked against measurements", "r²SCAN": 693.29, "HSE06": 693.33, "PBEsol": 693.19}], "agreement": {"margin": 0.1, "all methods": {"on_each_member's_sign": {"agree": 2, "disagree": 0}, "on_each_pair's_order": {"agree": 0, "disagree": 0, "too_close_to_tell": 1}}, "HSE06 against r²SCAN": {"on_each_member's_sign": {"agree": 2, "disagree": 0}, "on_each_pair's_order": {"agree": 0, "disagree": 0, "too_close_to_tell": 1}, "mean_difference": 0.05, "mean_absolute_difference_as_percent_of_the_mean_size": 0.0, "mean_absolute_difference_in_changes_between_members_as_percent_of_their_mean_size": null}, "PBEsol against r²SCAN": {"on_each_member's_sign": {"agree": 2, "disagree": 0}, "on_each_pair's_order": {"agree": 0, "disagree": 0, "too_close_to_tell": 1}, "mean_difference": -0.095, "mean_absolute_difference_as_percent_of_the_mean_size": 0.0, "mean_absolute_difference_in_changes_between_members_as_percent_of_their_mean_size": null}}}, {"quantity": "shift from free Hhfac's F bonded to C, in eV", "methods_and_checks": ["Plane-wave PAW DFT in VASP 6.6.1, as the difference of total energies with and without a core hole, corrected on a surface for the hole's periodic images. Each functional takes the same structure, which r²SCAN+rVV10 in our DFT code relaxed, mostly from a learned potential's proposal. Each element's binding energies are tied to one measured line, so the functionals' agreement on their size shows little, and it's their changes between members that test them. The runs have a frozen core, and on our test molecules r²SCAN's 2p shifts of Al, Si, P and S were on average 6 to 7% larger than all-electron PySCF's, by up to 0.6 eV, and some metals' were off by as large a share or more. A small shift whose initial- and final-state parts nearly cancel can be off by a larger one. A member with unlike atoms of an element gives the sort that its note names. Unless the quantity names an element, that atom can be of another element from one member to the next, as the one that binds comes first. Outside metals each face has its own zero, its vacuum level, so a change of binding energy between faces includes that of their potentials, and spectra wouldn't show it as it stands. Members can differ in their site and coverage, and their own records have the known errors."], "members": [{"member": "bare monoclinic ZrO₂(-111)", "note": "1s of F in C5HF6O2, bonded to C; counted from free Hhfac's F bonded to C (the mean of 6 such atoms, at 694.49 eV in r²SCAN, which lie from 694.41 to 694.63); its sort is unchecked against measurements", "r²SCAN": -1.22, "HSE06": -1.21, "PBEsol": -1.28}, {"member": "hydroxylated monoclinic ZrO₂(-111), with 4.5 bridging OH per nm²", "note": "1s of F in C5HF6O2, bonded to C; counted from free Hhfac's F bonded to C (the mean of 6 such atoms, at 694.49 eV in r²SCAN, which lie from 694.41 to 694.63); its sort is unchecked against measurements", "r²SCAN": -1.2, "HSE06": -1.2, "PBEsol": -1.25}], "agreement": {"margin": 0.1, "all methods": {"on_each_member's_sign": {"agree": 2, "disagree": 0}, "on_each_pair's_order": {"agree": 0, "disagree": 0, "too_close_to_tell": 1}}, "HSE06 against r²SCAN": {"on_each_member's_sign": {"agree": 2, "disagree": 0}, "on_each_pair's_order": {"agree": 0, "disagree": 0, "too_close_to_tell": 1}, "mean_difference": 0.005, "mean_absolute_difference_as_percent_of_the_mean_size": 0.4, "mean_absolute_difference_in_changes_between_members_as_percent_of_their_mean_size": null}, "PBEsol against r²SCAN": {"on_each_member's_sign": {"agree": 2, "disagree": 0}, "on_each_pair's_order": {"agree": 0, "disagree": 0, "too_close_to_tell": 1}, "mean_difference": -0.055, "mean_absolute_difference_as_percent_of_the_mean_size": 4.5, "mean_absolute_difference_in_changes_between_members_as_percent_of_their_mean_size": null}}}, {"quantity": "C 1s binding energy from the clean face's vacuum level, in eV", "methods_and_checks": ["Plane-wave PAW DFT in VASP 6.6.1, as the difference of total energies with and without a core hole, corrected on a surface for the hole's periodic images. Each functional takes the same structure, which r²SCAN+rVV10 in our DFT code relaxed, mostly from a learned potential's proposal. Each element's binding energies are tied to one measured line, so the functionals' agreement on their size shows little, and it's their changes between members that test them. The runs have a frozen core, and on our test molecules r²SCAN's 2p shifts of Al, Si, P and S were on average 6 to 7% larger than all-electron PySCF's, by up to 0.6 eV, and some metals' were off by as large a share or more. A small shift whose initial- and final-state parts nearly cancel can be off by a larger one. A member with unlike atoms of an element gives the sort that its note names. Unless the quantity names an element, that atom can be of another element from one member to the next, as the one that binds comes first. Outside metals each face has its own zero, its vacuum level, so a change of binding energy between faces includes that of their potentials, and spectra wouldn't show it as it stands. Members can differ in their site and coverage, and their own records have the known errors."], "members": [{"member": "bare monoclinic ZrO₂(-111)", "note": "1s of C in C5HF6O2, bonded to O and 2 C; its own record has a doubt; its sort is unchecked against measurements. Its energy was slow to settle, probably as electrons drifted into a level that the hole pulls down, so every functional's value may include some or all of that transfer.", "r²SCAN": 292.93, "HSE06": 293.27, "PBEsol": 292.8}, {"member": "hydroxylated monoclinic ZrO₂(-111), with 4.5 bridging OH per nm²", "note": "1s of C in C5HF6O2, bonded to O and 2 C; its own record has a doubt; its sort is unchecked against measurements. Its energy was slow to settle, probably as electrons drifted into a level that the hole pulls down, so every functional's value may include some or all of that transfer. Its values, but for PBEsol's, are from a second start, which stops sooner, with less transfer of electrons, and where a transfer is real the first may be the better.", "HSE06": 293.03, "PBEsol": 292.54}]}, {"quantity": "shift from free Hhfac's C bonded to O and 2 C, in eV", "methods_and_checks": ["Plane-wave PAW DFT in VASP 6.6.1, as the difference of total energies with and without a core hole, corrected on a surface for the hole's periodic images. Each functional takes the same structure, which r²SCAN+rVV10 in our DFT code relaxed, mostly from a learned potential's proposal. Each element's binding energies are tied to one measured line, so the functionals' agreement on their size shows little, and it's their changes between members that test them. The runs have a frozen core, and on our test molecules r²SCAN's 2p shifts of Al, Si, P and S were on average 6 to 7% larger than all-electron PySCF's, by up to 0.6 eV, and some metals' were off by as large a share or more. A small shift whose initial- and final-state parts nearly cancel can be off by a larger one. A member with unlike atoms of an element gives the sort that its note names. Unless the quantity names an element, that atom can be of another element from one member to the next, as the one that binds comes first. Outside metals each face has its own zero, its vacuum level, so a change of binding energy between faces includes that of their potentials, and spectra wouldn't show it as it stands. Members can differ in their site and coverage, and their own records have the known errors."], "members": [{"member": "bare monoclinic ZrO₂(-111)", "note": "1s of C in C5HF6O2, bonded to O and 2 C; counted from free Hhfac's C bonded to O and 2 C (the mean of 2 such atoms, at 294.40 eV in r²SCAN, which lie from 294.33 to 294.47); its own record has a doubt; its sort is unchecked against measurements. Its energy was slow to settle, probably as electrons drifted into a level that the hole pulls down, so every functional's value may include some or all of that transfer.", "r²SCAN": -1.47, "HSE06": -1.34, "PBEsol": -1.52}, {"member": "hydroxylated monoclinic ZrO₂(-111), with 4.5 bridging OH per nm²", "note": "1s of C in C5HF6O2, bonded to O and 2 C; counted from free Hhfac's C bonded to O and 2 C (the mean of 2 such atoms, at 294.40 eV in r²SCAN, which lie from 294.33 to 294.47); its own record has a doubt; its sort is unchecked against measurements. Its energy was slow to settle, probably as electrons drifted into a level that the hole pulls down, so every functional's value may include some or all of that transfer. Its values, but for PBEsol's, are from a second start, which stops sooner, with less transfer of electrons, and where a transfer is real the first may be the better.", "HSE06": -1.58, "PBEsol": -1.77}]}, {"quantity": "shift from free Hhfac's C bonded to 3 F and C, in eV", "methods_and_checks": ["Plane-wave PAW DFT in VASP 6.6.1, as the difference of total energies with and without a core hole, corrected on a surface for the hole's periodic images. Each functional takes the same structure, which r²SCAN+rVV10 in our DFT code relaxed, mostly from a learned potential's proposal. Each element's binding energies are tied to one measured line, so the functionals' agreement on their size shows little, and it's their changes between members that test them. The runs have a frozen core, and on our test molecules r²SCAN's 2p shifts of Al, Si, P and S were on average 6 to 7% larger than all-electron PySCF's, by up to 0.6 eV, and some metals' were off by as large a share or more. A small shift whose initial- and final-state parts nearly cancel can be off by a larger one. A member with unlike atoms of an element gives the sort that its note names. Unless the quantity names an element, that atom can be of another element from one member to the next, as the one that binds comes first. Outside metals each face has its own zero, its vacuum level, so a change of binding energy between faces includes that of their potentials, and spectra wouldn't show it as it stands. Members can differ in their site and coverage, and their own records have the known errors."], "members": [{"member": "bare monoclinic ZrO₂(-111)", "note": "1s of C in C5HF6O2, bonded to 3 F and C; counted from free Hhfac's C bonded to 3 F and C (the mean of 2 such atoms, at 298.93 eV in r²SCAN, which lie from 298.76 to 299.11); its sort is unchecked against measurements", "r²SCAN": -1.2, "HSE06": -1.16, "PBEsol": -1.23}, {"member": "hydroxylated monoclinic ZrO₂(-111), with 4.5 bridging OH per nm²", "note": "1s of C in C5HF6O2, bonded to 3 F and C; counted from free Hhfac's C bonded to 3 F and C (the mean of 2 such atoms, at 298.93 eV in r²SCAN, which lie from 298.76 to 299.11); its sort is unchecked against measurements", "HSE06": -1.45, "PBEsol": -1.52}]}, {"quantity": "shift from free Hhfac's C bonded to H and 2 C, in eV", "methods_and_checks": ["Plane-wave PAW DFT in VASP 6.6.1, as the difference of total energies with and without a core hole, corrected on a surface for the hole's periodic images. Each functional takes the same structure, which r²SCAN+rVV10 in our DFT code relaxed, mostly from a learned potential's proposal. Each element's binding energies are tied to one measured line, so the functionals' agreement on their size shows little, and it's their changes between members that test them. The runs have a frozen core, and on our test molecules r²SCAN's 2p shifts of Al, Si, P and S were on average 6 to 7% larger than all-electron PySCF's, by up to 0.6 eV, and some metals' were off by as large a share or more. A small shift whose initial- and final-state parts nearly cancel can be off by a larger one. A member with unlike atoms of an element gives the sort that its note names. Unless the quantity names an element, that atom can be of another element from one member to the next, as the one that binds comes first. Outside metals each face has its own zero, its vacuum level, so a change of binding energy between faces includes that of their potentials, and spectra wouldn't show it as it stands. Members can differ in their site and coverage, and their own records have the known errors."], "members": [{"member": "bare monoclinic ZrO₂(-111)", "note": "1s of C in C5HF6O2, bonded to H and 2 C; counted from free Hhfac's C bonded to H and 2 C; its sort is unchecked against measurements", "HSE06": -1.47, "PBEsol": -1.5}, {"member": "hydroxylated monoclinic ZrO₂(-111), with 4.5 bridging OH per nm²", "note": "1s of C in C5HF6O2, bonded to H and 2 C; counted from free Hhfac's C bonded to H and 2 C; its sort is unchecked against measurements", "r²SCAN": -1.69, "HSE06": -1.7, "PBEsol": -1.71}]}, {"quantity": "shift from the substrate's own line, of a surface atom that the species has changed, in eV", "methods_and_checks": ["Plane-wave PAW DFT in VASP 6.6.1, as the difference of total energies with and without a core hole, corrected on a surface for the hole's periodic images. Each functional takes the same structure, which r²SCAN+rVV10 in our DFT code relaxed, mostly from a learned potential's proposal. Each element's binding energies are tied to one measured line, so the functionals' agreement on their size shows little, and it's their changes between members that test them. The runs have a frozen core, and on our test molecules r²SCAN's 2p shifts of Al, Si, P and S were on average 6 to 7% larger than all-electron PySCF's, by up to 0.6 eV, and some metals' were off by as large a share or more. A small shift whose initial- and final-state parts nearly cancel can be off by a larger one. A member with unlike atoms of an element gives the sort that its note names. Unless the quantity names an element, that atom can be of another element from one member to the next, as the one that binds comes first. Outside metals each face has its own zero, its vacuum level, so a change of binding energy between faces includes that of their potentials, and spectra wouldn't show it as it stands. Members can differ in their site and coverage, and their own records have the known errors."], "members": [{"member": "bare monoclinic ZrO₂(-111)", "note": "3d5/2 of surface Zr bonded to 6 O, and to O of the species; its sort is unchecked against measurements", "r²SCAN": 0.11, "HSE06": 0.12, "PBEsol": 0.1}, {"member": "hydroxylated monoclinic ZrO₂(-111), with 4.5 bridging OH per nm²", "note": "3d5/2 of surface Zr bonded to 6 O, and to O of the species; its sort is unchecked against measurements", "r²SCAN": 0.09, "HSE06": 0.11, "PBEsol": 0.09}], "agreement": {"margin": 0.1, "all methods": {"on_each_member's_sign": {"agree": 0, "disagree": 0, "too_close_to_tell": 2}, "on_each_pair's_order": {"agree": 0, "disagree": 0, "too_close_to_tell": 1}}, "HSE06 against r²SCAN": {"on_each_member's_sign": {"agree": 1, "disagree": 0, "too_close_to_tell": 1}, "on_each_pair's_order": {"agree": 0, "disagree": 0, "too_close_to_tell": 1}, "mean_difference": 0.015, "mean_absolute_difference_as_percent_of_the_mean_size": null, "mean_absolute_difference_in_changes_between_members_as_percent_of_their_mean_size": null}, "PBEsol against r²SCAN": {"on_each_member's_sign": {"agree": 0, "disagree": 0, "too_close_to_tell": 2}, "on_each_pair's_order": {"agree": 0, "disagree": 0, "too_close_to_tell": 1}, "mean_difference": -0.005, "mean_absolute_difference_as_percent_of_the_mean_size": null, "mean_absolute_difference_in_changes_between_members_as_percent_of_their_mean_size": null}}}]}